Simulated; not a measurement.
{"formula": "Ba5Se4S", "space_group": "Immm", "property": "point defect", "of": {"defect": "interstitial S"}, "method": {"name": "DD-RSH-CAM supercell at one k-point, with the atoms held where r²SCAN+rVV10 left them after a search in PBEsol, and corrected for its size", "program": "VASP 6.6.1, with our DFT code for the band gap and the permittivities, and pydefect 0.10.1 for the correction"}, "notes": ["Charges from +2 to −2 were calculated, in a supercell of 50 atoms whose images lie 11.4 Å apart. There, at one mean-value k-point, away from Γ, VASP relaxed 16 defect structures with PBEsol, and then, with r²SCAN+rVV10, the best at each charge that the defect held. A relaxation stops, often at its first step in the second functional, once it is predicted to gain under 4 meV more in the first or 8 meV in the second, and that gain is counted. One that runs out of steps may have up to 50 meV left. The size correction (after Kumagai and Oba) uses a static permittivity of 12.1 to 12.5 by axis.", "Only its likeliest places were calculated, so a lower one may have been missed. Only the nearest neighbours are listed, so longer bonds may be left out.", "The remaining notes are on the crystal's structure and ground state.", "The gap in r²SCAN+rVV10 is typically 20 to 30% too narrow, by our tests."], "values": {"host_band_gap_eV": 3.49, "stable_charges": [2, 0, -2], "transition_levels": [{"charges": "+2/0", "above_valence_band_eV": 0.47, "below_conduction_band_eV": 3.02}, {"charges": "0/-2", "above_valence_band_eV": 3.02, "below_conduction_band_eV": 0.47}]}, "structure": {"cell": {"a": 4.64, "b": 6.57, "c": 23.216}, "sites": [["Ba", "2a", 0, 0, 0], ["Ba", "4i", 0, 0, 0.2007], ["Ba", "4i", 0, 0, 0.4036], ["Se", "4j", 0.5, 0, 0.0996], ["Se", "4j", 0.5, 0, 0.3016], ["S", "2d", 0.5, 0, 0.5]], "relaxed_in": "r²SCAN+rVV10", "starting_structure": "a calculated one from the Alexandria database"}, "ground_state": {"method": "r²SCAN+rVV10", "program": "our DFT code", "energy_above_hull_meV_per_atom": 4, "magnetic_order": "none"}, "notes_on_the_results": {"notes": ["VASP then ran DD-RSH-CAM on six of the defect's structures and on the perfect cell, with the atoms held. Those are the states that were stable in r²SCAN or might become so, and the hybrid hasn't tested any other charge. The valence-band top is the perfect cell's highest level, moved by r²SCAN's step from its k-point to the true top, and the gap of 3.5 eV is DD-RSH-CAM's by our DFT code. DD-RSH-CAM's share of exact exchange falls from 100% at short range to 21% at long range, which is the inverse of the crystal's electronic permittivity, and is half way between at 0.4 Å.", "As the Fermi level rises through the gap, the defect's charge goes from +2 to 0, then −2. (+2/0) lies 0.47 eV above the valence-band top and 3.02 eV below the conduction-band bottom. It takes more than one electron at once (negative U), and there the charge +1 lies 0.16 eV higher. (0/−2) lies 3.02 eV above the valence-band top and 0.47 eV below the conduction-band bottom. It takes more than one electron at once (negative U), and there the charge −1 lies 0.41 eV higher.", "Counting from the valence-band top, the study from r²SCAN+rVV10's energies, in HSE06's gap of 2.8 eV, has (+2/0) at 0.19 eV; (0/−2) at 2.44 eV. That puts (+2/0) 2.65 eV and (0/−2) 0.40 eV below HSE06's conduction-band bottom.", "At a charge of −2, it has 4 Ba at 2.83 Å, 2 Se at 3.24 Å and 2 S at 3.30 Å. At a charge of 0, it has 1 S at 2.08 Å, and one S atom has moved 1.0 Å away from it. At a charge of +2, it has 3 Se at 2.42 to 2.61 Å and 1 Ba at 2.86 Å."], "on_the_method": {"known_error": "This sort of defect wasn't checked systematically, but donors' levels deeper than 0.1 eV were 0.4 eV from measured ones on average, and anion vacancies' 0.2 eV."}}, "run_times": {"this_property": ["Our DFT code, r²SCAN DFPT permittivity and Born charges with their ground state (10 atoms, 40 k-points, further k-points of its own for the field's response): 21 s on 16 vCPUs (AMD EPYC).", "Our DFT code, RPA@r²SCAN dielectric matrix at one q-point with its ground state (10 atoms, 4 k-points, 1,476 empty bands, 150 eV screening cutoff): 65 s on 16 vCPUs (Intel Xeon).", "Our DFT code, DD-RSH-CAM single point (10 atoms, 25 k-points): 52 s on 16 vCPUs (Intel Xeon).", "Our DFT code, DD-RSH-CAM's screened stand-in single point with band energies (10 atoms, 25 k-points, bands at 4 k-points): 2.1 min on 16 vCPUs (Intel Xeon).", "Our DFT code, r²SCAN single point, 2 runs (10 atoms): 9 s (25 k-points) and 16 s (120 k-points) on 4 vCPUs (AMD EPYC).", "Our DFT code, r²SCAN single point with band energies, 2 runs (10 atoms, 25 k-points): 10 s (bands at 13 k-points) and 20 s (bands at 59 k-points) on 4 vCPUs (AMD EPYC).", "Our DFT code, HSE06 single point with band energies (10 atoms, 25 k-points, bands at 4 k-points): 1.9 min on 16 vCPUs (Intel Xeon).", "Our DFT code, r²SCAN single point with band energies (10 atoms, 64 k-points, bands at 4 k-points): 31 s on 4 vCPUs (Intel Xeon).", "Our DFT code, r²SCAN DFPT Γ-point phonons, permittivity and Born charges with their ground state (10 atoms, 40 k-points, further k-points of its own for the field's response): 61 s on 16 vCPUs (Intel Xeon).", "pydefect, finite-size charge corrections, 29 runs: 1 to 4 s each on 4 vCPUs, summing to 72 s.", "Its runs, timed or not, include those on the perfect crystal, and the semilocal search for the defect's structures."]}}